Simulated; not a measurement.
{"material": "amorphous La₀.₅Ta₀.₅O₁.₇₁N₀.₁₉ on InGaAs₂", "family": "amorphous insulators on silicon, germanium and other cubic channels", "design": {"channel": "InGaAs2", "host": "Ta", "guest": "La", "share": 0.5, "nitrogen": 0.1}, "what": "band alignment of amorphous La₀.₅Ta₀.₅O₁.₇₁N₀.₁₉ and InGaAs₂(001), as the mean of 10 stacks", "method": "A stack is periodic, with two abrupt interfaces on InGaAs₂(001), and has no native oxide, interlayer, hydrogen or fixed charge. Both of the channel's faces end in Ga and In. The insulator has just enough extra anions to take the electrons of the faces' cut bonds. The channel is an unstrained, ordered cell of eight atoms, and not a random alloy. The insulator was melted and quenched between the faces by the learned potential PET-MAD, with every mass set to 25 u, under restraints that keep the channel whole, its back bonds free of anions, the anions apart and the film unpolarised. Then r²SCAN relaxed it for up to about eight steps at one k-point, with the channel's inner planes held, and lined up the two sides by the potentials at their atoms. The insulator's edges are medians over 6 cells of the glass alone, which PET-MAD quenched and r²SCAN relaxed. They are from PBE0 with 1/ε∞ of exact exchange, in one snapshot of PET-MAD's zero-point and 300 K vibrations. The channel's edges are HSE06's at r²SCAN's lattice, with the valence edge raised as spin–orbit coupling raises r²SCAN's. The code is our DFT code, but for the channel's lattice and spin–orbit shift and the glass's ε∞, which are VASP's. The optical permittivity is from r²SCAN in VASP.", "check_against_measurements": {"summary": "This method failed its check, against internal photoemission from one group on 12 channels and photoemission from seven groups on silicon. Between channels, a change in the insulator's conduction edge over the channel's valence edge was 0.68 eV off (root mean square), where 0.5 was allowed and predicting no change gives 0.70. A change of insulator was 0.69 eV off for electrons, against 0.64, and 0.87 for holes, against 0.92. Without silica, both were about twice as far off as predicting no change. Against internal photoemission, the conduction edges of insulators other than silica lay 0.5 eV too low on silicon, on average, and 0.5 eV too high on germanium. Barriers for holes were 0.7 eV too high on average, and Al₂O₃'s and HfO₂'s on silicon 0.9 to 2.3 eV too high. Nine of the alloy channels weren't compared, SiGe among them. The channel's gap, which the barrier for electrons subtracts, is unchecked, as are the density, the permittivity and the bonds.", "properties": {}}, "caveats": ["The potential feels no long-range field, and it sets where the ions near the interface end up, and so the interface's dipole. Melting eight pairs again in r²SCAN moved their mean barriers by up to 0.7 eV, and the standard errors leave that out.", "A stack has a gap if r²SCAN gives it over 0.3 eV at its one k-point. The others are averaged in, and the mean is unsound if they are the majority.", "By our own rule, a cell is partly crystallised if its cations' strongest Bragg peak is over half a perfect crystal's. Glassy ones have 0.15 to 0.4 of it, and some lie between.", "The hybrid's gaps of these glasses can miss those of real films by about 2 eV either way. Silica's is 9.9 eV against a measured 8.9 (Afanas'ev and Stesmans, 2000)."], "percent_of_stacks_with_a_gap": 100.0, "channel_gap_ev": 0.52, "values": {"electron_barrier_ev": 2.532, "hole_barrier_ev": 1.879, "insulator_gap_ev": 4.931, "density_g_cm3": 6.932, "optical_permittivity": 4.232}, "standard_errors_of_sampling": {"electron_barrier_ev": 0.112, "hole_barrier_ev": 0.103, "insulator_gap_ev": 0.094, "density_g_cm3": 0.116, "optical_permittivity": 0.085}, "standard_deviation_between_stacks_ev": 0.291, "with_the_glass_edges_from": {"r2scan": {"electron_barrier_ev": 1.973, "hole_barrier_ev": 1.245}, "hse06": {"electron_barrier_ev": 2.378, "hole_barrier_ev": 1.816}, "dielectric_dependent_pbe0_at_rest": {"electron_barrier_ev": 2.694, "hole_barrier_ev": 2.141}}, "partly_crystallised_but_counted_with_the_rest": {"stacks": "0 of 10", "cells_of_the_glass": "1 of 6"}, "definitions": "The barrier for holes is the channel's valence edge less the insulator's, and that for electrons is the insulator's conduction edge less the channel's. By our own rule, the glass's valence edge passes over one filled level for every 20 anions, which in oxides usually puts it 0.2 to 0.7 eV under the highest, and with nitrogen can put it further. Its conduction edge passes over up to as many empty levels that are spread over fewer than ten atoms.", "run_times": ["r²SCAN and HSE06 on the channel's crystal in our DFT code (8 atoms): 279 s on 16 vCPUs (AMD EPYC).", "melt, quench and vibrations of the glass with PET-MAD, 6 runs (93 atoms): 976 to 1,586 s each on 4 vCPUs (Intel Xeon).", "r²SCAN relaxation of the glass in our DFT code, 6 runs (93 atoms): 315 to 918 s each on 16 vCPUs (Intel Xeon).", "levels of the glass in our DFT code, once with HSE06 and twice with dielectric-dependent PBE0, 6 runs (93 atoms): 209 to 682 s each on 16 vCPUs (AMD EPYC, Intel Xeon).", "melt and quench of the insulator on the channel with PET-MAD, 10 runs (233 atoms): 762 to 1,002 s each on 16 vCPUs (AMD EPYC, Intel Xeon).", "r²SCAN relaxation of the stack in our DFT code, 10 runs (233 atoms): 373 to 874 s each on 16 vCPUs (Intel Xeon)."]}